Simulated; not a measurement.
{"property": "adsorption energy", "adsorbate": "NF3", "adsorbate_name": "nitrogen trifluoride", "adsorbate_formula": "F3N", "surface": "bare cubic TaN(100), distorted", "series": ["Adsorption of fluorinating gases on bare cubic TaN(100), distorted, changing the gas", "Adsorption of the compounds MF3 on bare cubic TaN(100), distorted, changing the central atom M"], "definition": "The energy of the slab with one adsorbate, less those of the relaxed clean slab and the free adsorbate, so that a negative one means binding. It has no zero-point, thermal or spin–orbit term.", "method": "Plane-wave PAW DFT, with a dipole correction and Gaussian smearing of 0.2 eV, extrapolated to none. r²SCAN+rVV10 relaxed the slabs at a cutoff of 570 eV with a Γ-centred 3×3 mesh. rev-vdW-DF2 and vdW-DF2 each relaxed the lowest structure and its references again, with no search of its own (so a looser form may be lower in it) and with the slab scaled to its own lattice, at 510 eV (570 for vdW-DF2). The free adsorbate is in a box, at Γ with 0.01 eV of smearing. The DFT code's cutoffs are the middle of a smooth edge, and its single points have its search for lower electronic states. The slab's runs have no spin.", "slab": "The slab was cut from the bulk crystal, with 3 atomic layers. The lowest is held at the bulk's places. The best arrangements from annealing with the learned potential PET-MAD-S were at most 0.01 eV lower in DFT. Its cell has 48 Ta and 48 N, and one adsorbate on one side, which is 0.65 per nm².", "search": "The learned potential PET-MAD with D3 and another learned potential proposed poses from 208 starts and 48 further moves. DFT took a few steps in 21 trials, and went on to relax 9. The search was for the whole molecule, and didn't look for its reactions, whose products may lie much lower. Starts were put in contact, so a barrier may lie between the gas and a structure here.", "known_errors": "Against 5 measured energies of small molecules on RuO₂, IrO₂ and TiN, r²SCAN+rVV10 failed our check. It missed them by 0.47 eV on average (41% of their mean), mostly binding too strongly. The other methods' errors in the energies were 31% in rev-vdW-DF2, 17% in vdW-DF2 and 36% in RPBE. None of those adsorbates split or took the slab's atoms. Against the RPA on its own structures, on Cu, Ru, Mo and TiN, r²SCAN+rVV10 bound molecules more strongly by 0.42 eV on average (44%, in 38 cases), and atoms and radicals by 0.45 eV (12%, in 17). rev-vdW-DF2 did so by 21% and 13%. In 70 random cases, two searches that were at least as thorough as this one differed by over 0.05 eV in five (by up to 1.2 eV, or about 50%), and in a sixth only one of them found a minimum with the molecule whole. So a lower structure is missed in a few per cent or more. In 25 cases, 1.3 to 2 times the area moved the energy by 0.02 eV on average (1%), and 0.19 at most. On ten metallic faces two more held layers moved CO's and O's energies by 0.06 eV on average (2%), and by 0.13 at most. ", "notes": ["Real cubic TaN has vacancies. This perfect, thin slab distorts, which lifts one top N in four and lowers the energy by about 0.17 eV for each top Ta. That pattern is this cell's, not a measured one, and an adsorbate can change it.", "The energies here count from a higher, metastable form."], "outcome": "No start stayed whole when DFT relaxed it, even one that began with no bond to the surface, so there is no value for the whole adsorbate. The rest is for the lowest product of those starts or of the same at other sites, which needn't be the lowest that there is.", "energy_of_that_product_eV": {"r²SCAN+rVV10": -14.43, "rev-vdW-DF2": -13.06, "vdW-DF2": null}, "why_null": {"vdW-DF2": "In that functional 12 of the slab's bonds opened, against 6. The clean slab has lower forms in it, so its energy probably isn't that of the reaction alone."}, "agreement": "The 2 functionals agree on the sign. They span 1.37 eV, or 9% of r²SCAN+rVV10's value.", "in_r²SCAN+rVV10": {"geometry": {"about": "A bond here is a distance within 0.4 Å of the sum of two covalent radii, or 0.3 Å with H.", "binding": "It is split into N (bonded to the surface's Ta) and 3 × F (bonded to the surface's Ta). Within the adsorbate 3 F–N bonds opened. Within the slab 6 Ta–N bonds opened and 1 Ta–N bond formed.", "bonds_to_the_surface": {"adsorbate N (which had bonds to 3 F) to surface Ta (which had 5 N among its neighbours)": {"ang": [1.83, 1.92], "bond_index_ICOBI": [1.64, 1.1]}, "adsorbate F (which had bonds to 1 N) to surface Ta (which had 5 N among its neighbours)": {"ang": [1.88, 1.9, 1.91], "bond_index_ICOBI": [0.81, 0.74, 0.71]}}, "height_of_its_lowest_N_over_the_outermost_N_ang": 1.78, "largest_move_in_the_slab_but_for_H_ang": {"Ta": 1.59}, "shortest_distance_to_its_periodic_images_ang": 6.65}, "rVV10's_term_within_the_whole_eV": -0.08, "bader_charges_e": {"net_on_the_adsorbate's_atoms": -3.43, "at_its_closest_bonds_before_and_after": {"adsorbate N (which had bonds to 3 F)": [0.88, -1.34], "adsorbate F (which had bonds to 1 N)": [-0.29, -0.69], "surface Ta (which had 5 N among its neighbours)": [1.82, 2.59]}}, "dipole_of_the_free_adsorbate_debye": 0.22, "work_function_clean_and_covered_eV": [3.35, 4.28], "d_band_centre_of_the_clean_site_from_the_fermi_level_eV": {"Ta": 0.56}, "other_relaxed_structures": [{"binding": "It is split into N (bonded to the surface's Ta) and 3 × F (bonded to the surface's Ta). Within the adsorbate 3 F–N bonds opened. Within the slab 3 Ta–N bonds opened.", "energy_from_the_same_zero_eV": -13.42}], "structure": {"about": "In Å, from the slab's nearest atom, with z along the outward normal.", "cell_ang": [[12.409, 0.0, 0.0], [0.0, 12.409, 0.0], [0.0, 0.0, 22.0]], "adsorbate": ["N -1.48 -0.03 1.08", "F -1.84 3.19 1.12", "F 1.39 -0.01 1.26", "F -5.15 -3.13 1.12"], "nearest_atoms_of_the_slab": ["Ta 0.00 0.00 0.00", "Ta -1.97 3.29 -0.78", "Ta -5.07 -3.25 -0.79", "Ta -2.89 0.00 -0.23", "N -3.56 4.71 -0.46", "N -6.60 -4.76 -0.69", "N -3.56 -1.79 -0.82", "N -3.48 -4.72 -0.54", "N -6.64 -1.70 -0.86", "N -0.29 1.82 -0.88", "N -0.28 -1.82 -0.88", "N -0.31 4.73 -0.83", "N -3.58 1.79 -0.79", "N 2.82 -1.62 -0.88", "N 2.77 1.75 -0.80", "N -1.93 0.01 -2.03", "Ta 4.04 0.13 -0.99", "Ta -2.02 6.15 -0.96", "Ta -8.20 -3.25 -0.97", "Ta -4.98 -6.22 -0.94", "Ta -5.55 0.02 -0.96", "Ta 1.30 3.26 -1.03", "Ta -5.05 3.29 -0.98", "Ta -1.91 -3.34 -0.98", "Ta -1.95 0.00 -5.18", "N 1.07 0.06 -2.91"]}}, "as_the_other_functionals_relaxed_it": {"rev-vdW-DF2": {"lattice_longer_by_percent": 0.4, "binding": "It is split into N (bonded to the surface's Ta) and 3 × F (bonded to the surface's Ta). Within the adsorbate 3 F–N bonds opened. Within the slab 6 Ta–N bonds opened.", "bond_from_its_N_to_Ta_ang": 1.84}}, "orbital_levels_from_the_vacuum_eV": {"about": "An empty level within 1.2 eV of the vacuum is left out.", "r²SCAN+rVV10": {"free_adsorbate": {"highest_filled": -9.03}}}, "runs_below": "They are those on the slab with its adsorbate, and any that ran out of memory. The references' had like inputs, and are left out with their warnings. The first steps were stopped after six on purpose, which the DFT code can call a failure.", "run_times": ["run in the DFT code that needed more memory, 20 runs: 147 to 426 s each on 8 vCPUs (AMD EPYC, Intel Xeon).", "relaxations with a learned potential, and not DFT (100 atoms): 17 s on one shared H100.", "search for poses with the learned potential PET-MAD-S 1.6.0 and D3 (100 atoms): 929 s on 16 vCPUs (AMD EPYC).", "r²SCAN+rVV10 first steps from several poses in the DFT code, 6 runs (100 atoms): 830 to 2,065 s each on 16 vCPUs (AMD EPYC, Intel Xeon).", "r²SCAN+rVV10 relaxation, 9 runs (100 atoms): 773 to 3,342 s each on 16 vCPUs (AMD EPYC, Intel Xeon).", "r²SCAN+rVV10 single point, 2 runs (100 atoms): 612 to 1,047 s each on 16 vCPUs (AMD EPYC).", "rev-vdW-DF2 relaxation (100 atoms): 412 s on 16 vCPUs (AMD EPYC).", "rev-vdW-DF2 single point (100 atoms): 143 s on 16 vCPUs (AMD EPYC).", "vdW-DF2 relaxation (100 atoms): 1,588 s on 16 vCPUs (AMD EPYC).", "vdW-DF2 single point (100 atoms): 177 s on 16 vCPUs (AMD EPYC)."]}